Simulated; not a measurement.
{"material": "amorphous Bi₆₇W₃₃ oxide", "nominal_atomic_percent": {"Bi": 22.37, "O": 66.61, "W": 11.02}, "how_its_cells_were_made": "The learned potential PET-MAD-S 1.6 cooled 6 melts of about 100 atoms (starting temperature 4000 to 4400 K) at 88 to 98 K/ps, with its pressure corrected to DFT's, to 45% of their starting temperature, and then to 300 K in a few ps. VASP, in r²SCAN+rVV10 without spin, then relaxed each glass's atoms and volume at 0 K. Springs kept the hot anions from pairing. So fast a quench leaves more disorder than a real glass has, and the composition may really crystallise or unmix.", "cell": "Number 5 of 6. One cell's values scatter about the glass's.", "atoms_in_the_cell": {"Bi": 22, "O": 66, "W": 11}, "structure": {"method": "A learned potential's quench, last relaxed in r²SCAN+rVV10 by our DFT code.", "cubic_cell_side_angstrom": 12.267, "positions_angstrom": {"Bi": [[3.72, 6.97, 8.76], [8.53, 0.5, 11.19], [0.4, 11.49, 6.01], [6.45, 6.62, 11.09], [8.2, 7.72, 2.26], [7.17, 4.69, 3.69], [10.42, 6.3, 5.42], [10.77, 10.62, 1.38], [11.63, 11.65, 9.74], [4.99, 7.87, 1.96], [0.32, 6.89, 10.42], [2.98, 4.84, 3.43], [9.09, 9.86, 7.51], [11.85, 3.04, 4.59], [9.9, 1.35, 7.2], [2.96, 1.38, 10.03], [11.35, 2.69, 10.68], [4.98, 3.99, 6.39], [6.93, 6.82, 6.91], [6.45, 9.73, 5.08], [5.75, 10.05, 9.03], [1.78, 1.96, 1.09]], "O": [[10.22, 3.68, 8.47], [2.63, 7.42, 6.81], [4.92, 4.39, 4.07], [5.32, 11.64, 7.33], [2.18, 2.98, 2.81], [1.96, 5.48, 10.24], [9.68, 6.49, 7.66], [6.6, 8.93, 2.99], [11.14, 1.28, 5.37], [1.33, 10.67, 10.66], [4.11, 6.52, 11.47], [4.3, 10.11, 1.52], [2.67, 12.02, 6.06], [0.28, 0.95, 10.82], [8.39, 7.72, 10.55], [6.54, 6.24, 2.36], [3.86, 9.86, 10.91], [1.06, 3.04, 9.27], [3.06, 7.41, 3.96], [0.59, 6.43, 5.06], [9.23, 9.98, 2.83], [7.81, 5.07, 9.23], [5.13, 5.92, 7.44], [2.63, 3.58, 12.03], [6.93, 9.4, 7.35], [1.34, 6.34, 0.31], [5.2, 1.55, 10.09], [3.58, 5.41, 1.51], [0.59, 3.61, 6.57], [6.14, 11.26, 11.83], [10.97, 8.14, 3.8], [6.43, 8.09, 0.4], [10.41, 5.62, 10.5], [6.89, 4.87, 5.79], [0.09, 5.8, 8.42], [7.74, 2.61, 10.52], [5.29, 4.36, 10.21], [5.89, 7.79, 5.38], [10.06, 11.12, 11.6], [2.83, 4.78, 7.71], [12.07, 2.85, 0.61], [11.73, 0.36, 7.75], [3.84, 9.28, 8.35], [10.83, 8.88, 9.97], [10.97, 9.94, 6.12], [1.07, 10.39, 7.96], [5.82, 7.79, 9.45], [8.63, 6.35, 4.1], [3.54, 0.21, 12.13], [9.73, 0.2, 1.73], [4.83, 1.49, 5.58], [1.78, 8.26, 9.58], [6.38, 2.94, 7.87], [8.35, 10.39, 9.89], [8.62, 9.37, 5.3], [12.23, 0.92, 2.24], [1.26, 9.35, 5.16], [3.18, 11.77, 9.02], [8.82, 11.82, 7.04], [9.69, 8.87, 0.4], [11.47, 10.94, 3.77], [9.98, 0.98, 9.7], [10.17, 2.84, 2.84], [10.32, 4.25, 5.32], [9.84, 1.96, 12.2], [3.51, 1.91, 7.94]], "W": [[2.77, 5.42, 12.04], [10.76, 1.74, 1.61], [10.35, 9.68, 4.35], [9.56, 5.25, 8.97], [6.22, 2.97, 9.66], [1.16, 4.36, 8.07], [4.06, 0.55, 6.83], [4.46, 10.93, 12.21], [9.35, 9.19, 10.88], [1.86, 7.69, 5.24], [2.26, 10.07, 9.25]]}}, "density": {"method": "The volume that VASP's r²SCAN+rVV10 gave after the learned potential's quench.", "known_error": "It was 4% from the measured density (root mean square) in 45 oxide glasses and dense films.", "caution": "Some of these results are doubtful; see the notes after them.", "g_per_cm3": 6.9, "notes_on_the_results": {"caution": ["In this cell, 7.9% of the volume lies over 2.2 Å from any atom, where another cell of this glass has 1%. Such holes can put the density, the conductivity and the dielectric constants far under a dense film's."]}}, "thermal_conductivity": {"method": "Calculated by the harmonic theory of Allen and Feldman, in r²SCAN+rVV10 without spin, by our plane-wave PAW DFT code. That relaxed the cell's atoms again at its volume, to 0.003 eV/Å, and found its force constants by perturbation theory, at 500 eV and Γ. They were interpolated to 4×4×4 wavevectors, with the long-ranged forces of the Born charges. A mode's diffusivity sums its couplings to the others by the heat flux, and we gave that sum's delta function a Gaussian's standard deviation of 0.88 meV, which is four spacings of the lower half of the modes. The modes have Bose–Einstein statistics, and the structure is frozen at every temperature. Anharmonicity, the long free paths of sound waves, any electrons' heat and a film's interfaces are left out.", "known_error": "It usually reads low, and it failed its check on films. For about 55 bulk oxide glasses at room temperature, it gave a median 0.8 of the measured value, and 0.65 to 1.1 for eight in ten. About a quarter of those were measured as diffusivities, which we multiplied by our own heat capacities. For 19 oxide and nitride films the median was 0.8 too, but that range was 0.5 to 1.6, and it predicted the changes between one laboratory's films no better than assuming none. In–Zn and In–Ga–Zn oxides read 0.45 to 0.75, and no oxide of Hf or Zr could be checked. Other temperatures are nearly unchecked, and the cold values can be much lower still, as Si₃N₄'s was at 100 K.", "cautions": ["Some of these results are doubtful; see the notes after them."], "at_300_k_w_per_m_k": 0.373, "along_x_y_and_z_at_300_k_w_per_m_k": [0.37, 0.359, 0.391], "by_temperature_w_per_m_k": {"100 K": 0.229, "150 K": 0.284, "200 K": 0.324, "250 K": 0.352, "300 K": 0.373, "400 K": 0.401, "500 K": 0.417, "600 K": 0.426}, "notes_on_the_results": {"cautions": ["In this cell, some interpolated modes away from Γ are imaginary, and are left out."]}}, "dielectric_response": {"method": "Perturbation theory in r²SCAN+rVV10 by our DFT code, on a shifted 2×2×2 mesh, with the ions' part from the harmonic modes at Γ. One soft mode can dominate that part in a cell.", "known_error": "These weren't themselves checked against measurements. In 356 oxide cells both constants were a median 2% above those of a method in VASP, whose static constant erred by about 25% against measured oxides. That one was 1.6 to 1.8 times too high for five of nine films with much La or Zr, and only 0.4 to 0.6 of the four highest measured constants, those of Nb₂O₅, SrTa₂O₆, LaLuO₃ and a bismuth borate.", "electronic_dielectric_constant": 4.04, "static_dielectric_constant": 22.9, "mean_born_charges_e": {"Bi": 4.07, "O": -2.18, "W": 4.94}}, "run_times": ["r²SCAN+rVV10 relaxation, perturbation theory with a field and Allen–Feldman sums in our DFT code (99 atoms): 868 s on 16 vCPUs (AMD EPYC)."]}